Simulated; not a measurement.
{"formula": "Cu2HgSiTe2Se2", "space_group": "C2", "property": "effective masses", "method": {"name": "r²SCAN+rVV10 without spin–orbit coupling or phonons, as the bare bands' conductivity masses, averaged over each edge's carriers at 300 K", "program": "The DFT code and BoltzTraP2 26.3.1"}, "notes": ["A carrier's mass is the harmonic mean over directions.", "The distance to the next band is the least at one k-point, among the states within 0.1 eV of the edge.", "A density-of-states mass gives the effective density of states at 300 K, and can lie under the conductivity mass where a band isn't parabolic.", "Spin–orbit coupling on its heavy atoms can change the masses markedly.", "The remaining notes are on the crystal's structure and ground state.", "The ground state's two gaps alone don't show whether spin–orbit coupling has inverted the bands.", "r²SCAN+rVV10 puts Cu's and Ag's filled d levels too high, so such a compound's gap is typically 0.6 to 1.1 eV too narrow, and can close."], "caution": "Some of these results are doubtful; see the notes after them.", "structure": {"cell": {"a": 12.661, "b": 5.932, "c": 5.909, "beta": 116.7}, "sites": [["Cu", "4c", 0.2499, 0, 0.2774], ["Hg", "2a", 0, 0.507, 0], ["Si", "2b", 0, 0.0332, 0.5], ["Te", "4c", 0.1391, 0.7859, 0.8607], ["Se", "4c", 0.1297, 0.2366, 0.4011]], "relaxed_in": "r²SCAN+rVV10", "starting_structure": "a calculated one from the Open Quantum Materials Database"}, "values": {"electron_mass_mₑ": 0.082, "electron_masses_by_direction_mₑ": {"at 21° from the normal to the ab plane": 0.071, "along b": 0.083, "at 21° from a": 0.097}, "electron_density_of_states_mass_mₑ": 0.071, "effective_density_of_conduction_states_at_300_K_per_cm3": 4.7e+17, "conduction_bottom_at": "Γ", "distance_to_the_next_conduction_band_eV": 1.39, "hole_mass_mₑ": 0.32, "hole_masses_by_direction_mₑ": {"at 21° from the normal to the ab plane": 0.15, "along b": 0.48, "at 21° from a": 2.2}, "hole_density_of_states_mass_mₑ": 0.54, "effective_density_of_valence_states_at_300_K_per_cm3": 9.9e+18, "valence_top_at": "Γ", "distance_to_the_next_valence_band_eV": 0.06}, "ground_state": {"method": "r²SCAN+rVV10", "program": "dft", "energy_above_hull_meV_per_atom": 31, "magnetic_order": "none"}, "notes_on_the_results": {"notes": ["The gap of these bands, 0.23 eV, is well under HSE06's with spin–orbit coupling, 0.73, so a light band's mass is probably too light."], "on_the_method": {"known_error": "These bands' gap is far from HSE06's, which our tests don't cover, and a light band's mass can then be off by a factor of two or more."}}, "run_times": {"this_property": ["r²SCAN+rVV10 single point with band energies, 5 runs (8 atoms, 135 k-points): from 11 s (bands at 72 k-points) to 22 s (bands at 261 k-points) on 16 vCPUs (AMD EPYC), summing to 89 s.", "r²SCAN+rVV10 single point with band energies (8 atoms, 135 k-points, bands at 5 k-points): 16 s on 4 vCPUs (AMD EPYC).", "BoltzTraP2, band interpolation and Boltzmann transport (8 atoms, 4 bands, 601 irreducible k-points): 30 s on 4 vCPUs (AMD EPYC).", "Together these used 27 vCPU-minutes."]}}